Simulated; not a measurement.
{"formula": "Na3Sc2PaSe6", "space_group": "C2/m", "property": "magnetic ground state among collinear orders", "method": {"name": "r²SCAN", "program": "dft", "known_error": "On compounds of Ce, Yb and the actinides in our tests, it told rightly whether a magnet has a net moment or is an antiferromagnet in 29 of 41, and gave moments to 30 of 43 that have no magnetic order. Its competing phases and elements may have used any of our builds. Put on one zero, their energies agreed within 0.13 meV per atom in nine of ten, but about one magnetic run in fifty ended in another state."}, "notes": ["The moments are spins alone, and a site's is that within a sphere whose radius is about 0.4 of its atom's shortest bond.", "The values with spin–orbit coupling rest on a further run, with no atom moved and the spins started along c. All the others leave it out.", "Few compounds of Pa have been made, so a missing competing phase is likelier than usual.", "A partly filled 5f shell has several states in r²SCAN, and a calculation can end in one that is up to 0.1 eV per atom above the lowest, with another gap and another ranking of the magnetic orders.", "The moments on protactinium are the spins alone, without the orbital moment, which opposes the spin and is usually as large or larger. The real moments on protactinium, and their order, may be quite different, or they may vanish.", "r²SCAN puts the filled 5f levels of protactinium too high and the empty ones too low, which can close a gap.", "r²SCAN can give a metal moments that are too large, or that the real one lacks, and can choose the wrong order."], "caution": "Some of these results are doubtful; see the notes after them.", "structure": {"cell": {"a": 6.947, "b": 12.033, "c": 7.326, "beta": 108.48}, "sites": [["Na", "2a", 0, 0, 0], ["Na", "4g", 0, 0.3356, 0], ["Sc", "4h", 0, 0.1673, 0.5], ["Pa", "2d", 0, 0.5, 0.5], ["Se", "4i", 0.2298, 0, 0.7266], ["Se", "8j", 0.2487, 0.3273, 0.7268]], "relaxed_in": "r²SCAN", "starting_structure": "a calculated one from the Alexandria database"}, "values": {"magnetic_order": "antiferromagnetic", "kind_of_order_is_decided_in_this_method": true, "net_moment_μB_per_formula_unit": 0.0, "site_moments_μB": {"Sc": [0.18, -0.18], "Pa": [1.11, -1.11]}, "with_spin_orbit": {"sizes_of_spin_moments_μB": {"Sc": 0.18, "Pa": 1.0}}, "without_it_on_the_same_k_points": {"sizes_of_spin_moments_μB": {"Sc": 0.18, "Pa": 1.11}}, "list_of_orders": [{"order": "the ground state's order (spins opposed in none of the Pa–Pa pairs at 6.95 Å and all at 7.33 Å)", "energy_meV_per_magnetic_atom": -7.4}, {"order": "parallel spins", "energy_meV_per_magnetic_atom": 0}, {"order": "spins opposed in 1/3 of the Pa–Pa pairs at 6.95 Å and all at 7.33 Å", "energy_meV_per_magnetic_atom": 12.3}, {"order": "spins opposed in 2/3 of the Pa–Pa pairs at 6.95 Å and none at 7.33 Å", "energy_meV_per_magnetic_atom": 19.8}]}, "ground_state": {"method": "r²SCAN", "program": "dft", "energy_above_hull_meV_per_atom": 23}, "notes_on_the_results": {"notes": ["By their coarse meshes of k-points, the list's energies can be several meV off.", "Spins are parallel out to 6.95 Å, and opposed in all of the Pa–Pa pairs at 7.33 Å and in all at 8.35 Å. The spins form alternating (001) layers, 6.9 Å apart. With its spins parallel, the net moment is 1.91 μB per formula unit, which counts the spin outside the spheres too.", "This is the lowest state found from eight collinear starts. The list's distances and energies, per Pa, are from rougher runs with fewer k-points, on the structure relaxed from parallel spins. With the full k-points, and relaxed only where that promised a gain, this state lies 6.8 meV per Pa below parallel spins. Relaxing this order promised next to no gain, so its structure is the one to which the parallel start relaxed. The list leaves out further states, from +21 up."]}}